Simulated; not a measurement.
{"formula": "V5Ni4Pt", "space_group": "P4/mmm", "property": "Bader charges", "method": {"name": "r²SCAN, with Bader's analysis of the density", "program": "our DFT code", "known_error": "In our tests on over 100 crystals, our DFT code's and VASP's mean charges of an element differed by 0.01 e in the median, and by about 0.3 e at most, in perchlorates, where our DFT code's match a calculation with all the electrons."}, "notes": ["Sites are numbered by element in the order of the structure's list, and are given only where an element's atoms differ by 0.05 e or more.", "A Bader charge is not an oxidation state: in a salt it's usually smaller, and in an alloy it also counts how the atoms share the space.", "Our own script averages the atoms' charges, and gives any maximum of the density on a bond between two like atoms of a non-metal or metalloid to those atoms.", "Electrons between the atoms, as in an electride, count as an atom's unless the density has a maximum there.", "The values leave out spin–orbit coupling.", "The remaining notes are on the crystal's structure and ground state.", "r²SCAN can give a metal moments that are too large, or that the real one lacks, and can choose the wrong order."], "values": {"mean_charges_e": {"V": 0.88, "Ni": -0.84, "Pt": -1.03}, "charges_of_unlike_sites_e": {"V1": 0.84, "V2": 0.84, "V3": 0.94}, "mean_basin_volumes_Å3": {"V": 10.2, "Ni": 13.7, "Pt": 17.2}}, "structure": {"cell": {"a": 2.578, "c": 18.467}, "sites": [["V", "1a", 0, 0, 0], ["V", "2g", 0, 0, 0.1954], ["V", "2g", 0, 0, 0.3909], ["Ni", "2h", 0.5, 0.5, 0.0978], ["Ni", "2h", 0.5, 0.5, 0.2938], ["Pt", "1d", 0.5, 0.5, 0.5]], "relaxed_in": "r²SCAN", "starting_structure": "a calculated one from the Alexandria database"}, "ground_state": {"method": "r²SCAN", "program": "our DFT code", "energy_above_hull_meV_per_atom": 94, "magnetic_order": "antiferromagnetic"}, "run_times": {"this_property": ["Our DFT code, r²SCAN single point with Bader charges (20 atoms, 392 k-points, spin-polarised): 3.3 min on 16 vCPUs (Intel Xeon)."]}}